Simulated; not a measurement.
{"formula": "Ba2Ti6O11N2", "space_group": "Cm", "property": "Seebeck coefficient against doping and temperature", "of": {"carriers": "electrons"}, "method": {"name": "Boltzmann equation at a constant relaxation time, on HSE06's bands with spin–orbit coupling, as our own script fitted them to its levels and r²SCAN's", "program": "The DFT code and BoltzTraP2 26.3.1", "known_error": "In our only tests with gaps over 1 eV in r²SCAN, on three oxides and TiCoSb, whose gaps reach 2.2 eV, it fell short of all 14 measured coefficients, typically by a third. Our checks add no k-points between the lines that a note describes, so a value can occasionally be off by several times what they show, above all where many bands cross near an edge, as in a supercell."}, "notes": ["Each mass is that of one parabolic band with as many electrons and the same conductivity or Seebeck coefficient.", "The values without an axis are for grains of all orientations side by side. In so low a symmetry the axes are the conductivity's principal ones, which are found anew at each doping and temperature.", "While one sign of carrier conducts, the coefficient depends on how the relaxation time changes with energy, and not on its length. The second set of values has scattering in proportion to the density of states, which in doped crystals missed measurements by more, nearly always falling short, and sometimes had the wrong sign.", "Doping only moves the Fermi level in the static crystal's bands, which is crude at 10²¹ per cm³. Phonon drag and polarons are left out, and whether the crystal can be so doped or so heated isn't calculated.", "The remaining notes are on the crystal's structure and ground state.", "The gap in r²SCAN is typically 20 to 30% too narrow, by our tests."], "caution": "Some of these results are doubtful; see the notes after them.", "structure": {"cell": {"a": 15.221, "b": 3.918, "c": 9.153, "beta": 98.54}, "sites": [["Ba", "2a", 0, 0, 0], ["Ba", "2a", 0.1007, 0, 0.5428], ["Ti", "2a", 0.3035, 0, 0.9874], ["Ti", "2a", 0.3852, 0, 0.3248], ["Ti", "2a", 0.4328, 0, 0.6761], ["Ti", "2a", 0.6764, 0, 0.8675], ["Ti", "2a", 0.7252, 0, 0.1939], ["Ti", "2a", 0.7892, 0, 0.532], ["O", "2a", 0.2544, 0, 0.1976], ["O", "2a", 0.3127, 0, 0.5251], ["O", "2a", 0.3874, 0, 0.8526], ["O", "2a", 0.427, 0, 0.1545], ["O", "2a", 0.4799, 0, 0.4708], ["O", "2a", 0.5491, 0, 0.7625], ["O", "2a", 0.6231, 0, 0.0645], ["O", "2a", 0.687, 0, 0.3836], ["O", "2a", 0.7191, 0, 0.6717], ["O", "2a", 0.8534, 0, 0.3375], ["O", "2a", 0.9146, 0, 0.6504], ["N", "2a", 0.19, 0, 0.8693], ["N", "2a", 0.79, 0, 0.0114]], "relaxed_in": "r²SCAN", "starting_structure": "a calculated one from the Materials Project"}, "values": {"net_doping_per_cm3": [1e+18, 1e+19, 1e+20, 1e+21], "seebeck_coefficient_microvolt_per_K": {"300 K": [-640, -442, -250, -89], "600 K": [-726, -528, -331, -146], "900 K": [-776, -577, -380, -190]}, "seebeck_coefficient_with_scattering_by_density_of_states_microvolt_per_K": {"300 K": [-588, -391, -204, -106], "600 K": [-706, -508, -314, -140], "900 K": [-748, -550, -352, -157]}, "seebeck_coefficient_by_axis_microvolt_per_K": {"best conducting": {"300 K": [-654, -456, -264, -106], "600 K": [-742, -544, -347, -157], "900 K": [-784, -586, -388, -193]}, "second": {"300 K": [-619, -421, -225, -42], "600 K": [-683, -484, -286, -99], "900 K": [-743, -545, -348, -170]}, "third": {"300 K": [-603, -405, -210, -17], "600 K": [-674, -475, -278, -98], "900 K": [-747, -549, -354, -190]}}, "conductivity_over_relaxation_time_1e18_per_ohm_m_s": {"300 K": [0.0081, 0.08, 0.77, 6.0], "600 K": [0.0065, 0.065, 0.64, 5.8], "900 K": [0.0058, 0.058, 0.58, 5.5]}, "conductivity_over_relaxation_time_by_axis_1e18_per_ohm_m_s": {"best conducting": {"300 K": [0.016, 0.16, 1.5, 14], "600 K": [0.014, 0.14, 1.4, 14], "900 K": [0.014, 0.14, 1.4, 13]}, "second": {"300 K": [0.0063, 0.063, 0.59, 3.4], "600 K": [0.0039, 0.038, 0.37, 2.6], "900 K": [0.0029, 0.029, 0.28, 2.3]}, "third": {"300 K": [0.0023, 0.022, 0.2, 0.94], "600 K": [0.0013, 0.012, 0.12, 0.74], "900 K": [0.00091, 0.0091, 0.089, 0.72]}}, "fermi_level_above_the_conduction_band_bottom_eV": {"300 K": [-0.13, -0.07, -0.01, 0.09], "600 K": [-0.32, -0.2, -0.08, 0.07], "900 K": [-0.53, -0.35, -0.17, 0.04]}, "conductivity_mass_in_electron_masses": {"300 K": [3.5, 3.5, 3.6, 4.7], "600 K": [4.3, 4.3, 4.4, 4.8], "900 K": [4.8, 4.8, 4.9, 5.2]}, "seebeck_mass_in_electron_masses": {"300 K": [3.1, 3.1, 3.1, 3.1], "600 K": [3.0, 3.0, 3.0, 2.9], "900 K": [3.0, 3.0, 3.0, 2.9]}, "highest_power_factor_over_relaxation_time_1e10_W_per_m_K2_s": {"300 K": 5.9, "600 K": 12, "900 K": 20}, "doping_at_that_power_factor_per_cm3": {"300 K": 3e+20, "600 K": 8e+20, "900 K": 1e+21}, "seebeck_coefficient_at_that_power_factor_microvolt_per_K": {"300 K": -159, "600 K": -163, "900 K": -190}, "gap_of_these_bands_eV": 3.08}, "ground_state": {"method": "r²SCAN", "program": "dft", "energy_above_hull_meV_per_atom": 17, "magnetic_order": "none"}, "notes_on_the_results": {"notes": ["The bands are r²SCAN's, corrected by a fit to HSE06's own levels at 36 k-points. Near the edges the fit misses a point that is left out of it by about 3 meV, on average.", "The bands have a gap of 3.08 eV, against a gap of 2.19 eV in r²SCAN with spin–orbit coupling.", "Within 0.3 eV of their bottom, the conduction bands have minima at Γ (one valley) and at the zone-boundary point k = (1, 0, −0.5) (one valley, 0.24 eV higher). Here k is in the reciprocal axes of the conventional cell. Valleys with a barrier of under 15 meV between them count as one. Where two bands cross, the interpolation can make the crossing look like a valley.", "The sums count the calculated bands' states within 1.2 eV of the band edges, with BoltzTraP2's limit on the Fermi function's argument (fd._FD_XMAX) set to 60. For the second set, our script finds the mean squared velocity at each energy in bins of 0.005 meV, on up to eight randomly shifted k-meshes.", "BoltzTraP2 interpolated the bands from 782 k-points that symmetry leaves distinct, and misses further points near the edges by about 1 meV. The crystal's lattice planes lie up to 9.1 Å apart, so each k-point near a band edge was put on a line of 12 across the zone, at right angles to those planes. As a check, the sums were repeated with lines of half as many, and with a Fourier series that is smoother from one line to the next, each time with other random shifts. That changes the given tables of Seebeck coefficients and conductivities by 1% or less, with a coefficient's size taken as at least 86 μV/K and at most 500.", "The highest power factor is sought among the dopings of 10¹⁷ to 10²¹ per cm³ that give the coefficient the carriers' own sign, and leave the Fermi level within 0.5 eV of the gap. At 900 K it is still rising at one of those limits."]}, "run_times": {"this_property": ["r²SCAN+SOC single point with band energies, 8 runs (21 atoms, 36 k-points): from 15 s (bands at 9 k-points) to 71 s (bands at 74 k-points) on 16 vCPUs, summing to 6.0 min.", "Gaussian-process model of a hybrid's correction to the bands, 3 runs: 3 to 5 s each on 4 vCPUs (Intel Xeon), summing to 11 s.", "HSE06+SOC single point with band energies, 3 runs (21 atoms, 15 k-points, light settings): from 2.9 min (bands at 9 k-points) to 4.6 min (bands at 12 k-points) on 16 vCPUs, summing to 11 min.", "r²SCAN+SOC single point with band energies, 6 runs (21 atoms, 36 k-points): from 78 s to 3.2 min (both of those: bands at 75 k-points) on 16 vCPUs (Intel Xeon), summing to 12 min.", "BoltzTraP2, band interpolation and Boltzmann transport, 3 runs (21 atoms, 26 bands): from 23 s (584 irreducible k-points) to 40 s (782 irreducible k-points) on 4 vCPUs (AMD EPYC), summing to 91 s.", "BoltzTraP2, band interpolation and search for valleys (21 atoms, 26 bands, 339 irreducible k-points): 3 s on 4 vCPUs (AMD EPYC).", "Together these used 7.8 vCPU-hours."]}}